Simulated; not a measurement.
{"material": "amorphous La₀.₇Sr₀.₃O₁.₃₅ on 4H-SiC", "family": "amorphous insulators on GaN and silicon carbide", "design": {"channel": "4H-SiC", "host": "La", "guest": "Sr", "share": 0.3, "nitrogen": 0}, "what": "one periodic stack of amorphous La₀.₇Sr₀.₃O₁.₃₅ and 4H-SiC(0001), with two interfaces", "formula": "La26Sr11C120H24O62Si120", "method": "Quenched from the melt with the learned potential PET-MAD, and partly relaxed in r²SCAN with the channel's inner planes held. The barriers use this stack's line-up, HSE06 edges for the channel, and dielectric-dependent PBE0 edges for the vibrating glass. The channel is two mirrored halves, whose backs are capped with hydrogen and face each other across a gap.", "check_against_measurements": {"summary": "Barriers for holes were compared with 18 photoemission values from three groups, mostly of simple oxides on GaN. A change of insulator within one group's values was 0.63 eV off, against 1.03 eV for predicting no change, but among the metal oxides alone it was hardly better than predicting no change. Barriers for electrons failed the same check (1.6 eV off, no better than no change), and oxynitrides, the interface's own dipole and the other properties are unchecked.", "properties": {"barrier for holes": {"bar": "missed, with an error in a change of 0.63 eV, where 0.5 was allowed and predicting no change gives 1.03", "least_change_taken_as_resolved": "0.65 eV"}}, "failed": {"barrier for electrons": "an error in a change of 1.63 eV, against a bar of 0.50 and 1.60 for predicting no change"}}, "known_limit": "Against 12 measured cases on GaN and SiC, ten of this method's conduction edges were within about 0.8 eV, as often high as low. MgO's was about 3 eV too low, and that of an oxide of Al and Ti 1.5 eV too high. So a change in the barrier for electrons between insulators was no better than predicting none.", "caveats": ["By our own rule, a cell is partly crystallised if its cations' strongest Bragg peak is over half a perfect crystal's. Glassy ones have 0.15 to 0.4 of it, and some lie between.", "The hybrid's gaps of these glasses can miss those of real films by about 2 eV either way. Silica's is 9.9 eV against a measured 8.9 (Afanas'ev and Stesmans, 2000), and MgO's barriers on GaN are 2.3 eV for holes and 0.1 for electrons, against a measured 1.2 and 2.8 (Supardan and colleagues, 2019)."], "quench_ps": 13.8, "partly_crystallised": false, "strongest_bragg_peak_of_the_cations": 0.329, "barriers_ev": {"electrons": -0.111, "holes": 1.734}, "r2scan_gap_at_one_k_point_ev": 1.726, "largest_force_left_ev_angstrom": 0.51, "structure_from_learned_potential": {"lattice_angstrom": [[9.228, 5.328, 0.0], [-9.228, 5.328, 0.0], [0.0, 0.0, 48.818]], "sites_fractional": [["Si", 0.9971, 0.4974, 0.5633], ["Si", 0.1653, 0.8375, 0.5639], ["Si", 0.0017, 0.0047, 0.563], ["Si", 0.168, 0.3361, 0.5626], ["Si", 0.3367, 0.6689, 0.5622], ["Si", 0.3377, 0.1797, 0.5626], ["Si", 0.5033, 0.5018, 0.5567], ["Si", 0.6658, 0.8336, 0.5626], ["Si", 0.4928, 0.0006, 0.5616], ["Si", 0.6658, 0.3328, 0.5609], ["Si", 0.8334, 0.6625, 0.5616], ["Si", 0.8275, 0.163, 0.5616], ["C", 0.1664, 0.6675, 0.5505], ["C", 0.3294, 0.0049, 0.5492], ["C", 0.1668, 0.1703, 0.549], ["C", 0.3332, 0.5011, 0.5482], ["C", 0.5004, 0.8353, 0.5488], ["C", 0.5033, 0.3361, 0.5469], ["C", 0.6703, 0.6707, 0.5482], ["C", 0.8326, 0.9991, 0.5491], ["C", 0.6633, 0.1652, 0.5483], ["C", 0.8342, 0.4984, 0.5482], ["C", 0.9986, 0.8346, 0.5496], ["C", 0.9985, 0.3322, 0.5496], ["Si", 0.1664, 0.667, 0.5109], ["Si", 0.332, 0.0007, 0.5105], ["Si", 0.1663, 0.1669, 0.5103], ["Si", 0.3331, 0.4999, 0.5095], ["Si", 0.5001, 0.8338, 0.5102], ["Si", 0.5004, 0.3333, 0.509], ["Si", 0.6675, 0.6676, 0.5095], ["Si", 0.8332, 0.9996, 0.5103], ["Si", 0.666, 0.1662, 0.5099], ["Si", 0.834, 0.4998, 0.5099], ["Si", 0.0001, 0.8339, 0.5106], ["Si", 0.9997, 0.3331, 0.5105], ["C", 0.1667, 0.5, 0.497], ["C", 0.3333, 0.8333, 0.497], ["C", 0.1667, 1.0, 0.497], ["C", 0.3333, 0.3333, 0.497], ["C", 0.5, 0.6667, 0.497], ["C", 0.5, 0.1667, 0.497], ["C", 0.6667, 0.5, 0.497], ["C", 0.8333, 0.8333, 0.497], ["C", 0.6667, 1.0, 0.497], ["C", 0.8333, 0.3333, 0.497], ["C", 0.0, 0.6667, 0.497], ["C", 0.0, 0.1667, 0.497], ["Si", 0.1667, 0.5, 0.4582], ["Si", 0.3333, 0.8333, 0.4582], ["Si", 0.1667, 1.0, 0.4582], ["Si", 0.3333, 0.3333, 0.4582], ["Si", 0.5, 0.6667, 0.4582], ["Si", 0.5, 0.1667, 0.4582], ["Si", 0.6667, 0.5, 0.4582], ["Si", 0.8333, 0.8333, 0.4582], ["Si", 0.6667, 1.0, 0.4582], ["Si", 0.8333, 0.3333, 0.4582], ["Si", 0.0, 0.6667, 0.4582], ["Si", 0.0, 0.1667, 0.4582], ["C", 0.1667, 0.6667, 0.4453], ["C", 0.3333, 0.0, 0.4453], ["C", 0.1667, 0.1667, 0.4453], ["C", 0.3333, 0.5, 0.4453], ["C", 0.5, 0.8333, 0.4453], ["C", 0.5, 0.3333, 0.4453], ["C", 0.6667, 0.6667, 0.4453], ["C", 0.8333, 0.0, 0.4453], ["C", 0.6667, 0.1667, 0.4453], ["C", 0.8333, 0.5, 0.4453], ["C", 0.0, 0.8333, 0.4453], ["C", 0.0, 0.3333, 0.4453], ["Si", 0.1667, 0.6667, 0.4066], ["Si", 0.3333, 0.0, 0.4066], ["Si", 0.1667, 0.1667, 0.4066], ["Si", 0.3333, 0.5, 0.4066], ["Si", 0.5, 0.8333, 0.4066], ["Si", 0.5, 0.3333, 0.4066], ["Si", 0.6667, 0.6667, 0.4066], ["Si", 0.8333, 0.0, 0.4066], ["Si", 0.6667, 0.1667, 0.4066], ["Si", 0.8333, 0.5, 0.4066], ["Si", 0.0, 0.8333, 0.4066], ["Si", 0.0, 0.3333, 0.4066], ["C", 1.0, 0.5, 0.3938], ["C", 0.1667, 0.8333, 0.3938], ["C", 0.0, 0.0, 0.3938], ["C", 0.1667, 0.3333, 0.3938], ["C", 0.3333, 0.6667, 0.3938], ["C", 0.3333, 0.1667, 0.3938], ["C", 0.5, 0.5, 0.3938], ["C", 0.6667, 0.8333, 0.3938], ["C", 0.5, 1.0, 0.3938], ["C", 0.6667, 0.3333, 0.3938], ["C", 0.8333, 0.6667, 0.3938], ["C", 0.8333, 0.1667, 0.3938], ["Si", 1.0, 0.5, 0.3551], ["Si", 0.1667, 0.8333, 0.3551], ["Si", 0.0, 0.0, 0.3551], ["Si", 0.1667, 0.3333, 0.3551], ["Si", 0.3333, 0.6667, 0.3551], ["Si", 0.3333, 0.1667, 0.3551], ["Si", 0.5, 0.5, 0.3551], ["Si", 0.6667, 0.8333, 0.3551], ["Si", 0.5, 1.0, 0.3551], ["Si", 0.6667, 0.3333, 0.3551], ["Si", 0.8333, 0.6667, 0.3551], ["Si", 0.8333, 0.1667, 0.3551], ["C", 0.1667, 0.6667, 0.3421], ["C", 0.3333, 0.0, 0.3421], ["C", 0.1667, 0.1667, 0.3421], ["C", 0.3333, 0.5, 0.3421], ["C", 0.5, 0.8333, 0.3421], ["C", 0.5, 0.3333, 0.3421], ["C", 0.6667, 0.6667, 0.3421], ["C", 0.8333, 0.0, 0.3421], ["C", 0.6667, 0.1667, 0.3421], ["C", 0.8333, 0.5, 0.3421], ["C", 0.0, 0.8333, 0.3421], ["C", 0.0, 0.3333, 0.3421], ["H", 0.1667, 0.6667, 0.3202], ["H", 0.3333, 0.0, 0.3202], ["H", 0.1667, 0.1667, 0.3202], ["H", 0.3333, 0.5, 0.3202], ["H", 0.5, 0.8333, 0.3202], ["H", 0.5, 0.3333, 0.3202], ["H", 0.6667, 0.6667, 0.3202], ["H", 0.8333, 0.0, 0.3202], ["H", 0.6667, 0.1667, 0.3202], ["H", 0.8333, 0.5, 0.3202], ["H", 0.0, 0.8333, 0.3202], ["H", 0.0, 0.3333, 0.3202], ["Si", 0.0032, 0.501, 0.9979], ["Si", 0.1711, 0.8312, 0.9991], ["Si", 0.0015, 0.0015, 0.9989], ["Si", 0.1724, 0.3361, 0.9977], ["Si", 0.3381, 0.6742, 0.9989], ["Si", 0.334, 0.1632, 0.0001], ["Si", 0.5048, 0.5041, 0.0003], ["Si", 0.6714, 0.8406, 0.9995], ["Si", 0.5042, 0.0024, 0.0131], ["Si", 0.6597, 0.3295, 0.9987], ["Si", 0.835, 0.667, 0.9985], ["Si", 0.8324, 0.1674, 0.9993], ["C", 0.1689, 0.6667, 0.0125], ["C", 0.3338, 0.9985, 0.0142], ["C", 0.169, 0.1678, 0.0119], ["C", 0.336, 0.5045, 0.0116], ["C", 0.5038, 0.8345, 0.0142], ["C", 0.498, 0.3328, 0.013], ["C", 0.671, 0.672, 0.0125], ["C", 0.8365, 0.0035, 0.0128], ["C", 0.6704, 0.1713, 0.0141], ["C", 0.8318, 0.4975, 0.0111], ["C", 0.0039, 0.8341, 0.0115], ["C", 0.0028, 0.3335, 0.0114], ["Si", 0.1662, 0.6659, 0.0511], ["Si", 0.3316, 0.9995, 0.053], ["Si", 0.1668, 0.1675, 0.051], ["Si", 0.3328, 0.5003, 0.0509], ["Si", 0.5004, 0.8316, 0.053], ["Si", 0.4997, 0.3339, 0.0515], ["Si", 0.6681, 0.6678, 0.0512], ["Si", 0.8346, 0.0006, 0.0513], ["Si", 0.6691, 0.1693, 0.053], ["Si", 0.833, 0.4998, 0.0506], ["Si", 0.0002, 0.8329, 0.0508], ["Si", 0.0011, 0.3335, 0.0507], ["C", 0.1667, 0.5, 0.0644], ["C", 0.3333, 0.8333, 0.0644], ["C", 0.1667, 1.0, 0.0644], ["C", 0.3333, 0.3333, 0.0644], ["C", 0.5, 0.6667, 0.0644], ["C", 0.5, 0.1667, 0.0644], ["C", 0.6667, 0.5, 0.0644], ["C", 0.8333, 0.8333, 0.0644], ["C", 0.6667, 1.0, 0.0644], ["C", 0.8333, 0.3333, 0.0644], ["C", 0.0, 0.6667, 0.0644], ["C", 0.0, 0.1667, 0.0644], ["Si", 0.1667, 0.5, 0.1032], ["Si", 0.3333, 0.8333, 0.1032], ["Si", 0.1667, 1.0, 0.1032], ["Si", 0.3333, 0.3333, 0.1032], ["Si", 0.5, 0.6667, 0.1032], ["Si", 0.5, 0.1667, 0.1032], ["Si", 0.6667, 0.5, 0.1032], ["Si", 0.8333, 0.8333, 0.1032], ["Si", 0.6667, 1.0, 0.1032], ["Si", 0.8333, 0.3333, 0.1032], ["Si", 0.0, 0.6667, 0.1032], ["Si", 0.0, 0.1667, 0.1032], ["C", 0.1667, 0.6667, 0.1161], ["C", 0.3333, 0.0, 0.1161], ["C", 0.1667, 0.1667, 0.1161], ["C", 0.3333, 0.5, 0.1161], ["C", 0.5, 0.8333, 0.1161], ["C", 0.5, 0.3333, 0.1161], ["C", 0.6667, 0.6667, 0.1161], ["C", 0.8333, 0.0, 0.1161], ["C", 0.6667, 0.1667, 0.1161], ["C", 0.8333, 0.5, 0.1161], ["C", 0.0, 0.8333, 0.1161], ["C", 0.0, 0.3333, 0.1161], ["Si", 0.1667, 0.6667, 0.1547], ["Si", 0.3333, 0.0, 0.1547], ["Si", 0.1667, 0.1667, 0.1547], ["Si", 0.3333, 0.5, 0.1547], ["Si", 0.5, 0.8333, 0.1547], ["Si", 0.5, 0.3333, 0.1547], ["Si", 0.6667, 0.6667, 0.1547], ["Si", 0.8333, 0.0, 0.1547], ["Si", 0.6667, 0.1667, 0.1547], ["Si", 0.8333, 0.5, 0.1547], ["Si", 0.0, 0.8333, 0.1547], ["Si", 0.0, 0.3333, 0.1547], ["C", 1.0, 0.5, 0.1675], ["C", 0.1667, 0.8333, 0.1675], ["C", 0.0, 0.0, 0.1675], ["C", 0.1667, 0.3333, 0.1675], ["C", 0.3333, 0.6667, 0.1675], ["C", 0.3333, 0.1667, 0.1675], ["C", 0.5, 0.5, 0.1675], ["C", 0.6667, 0.8333, 0.1675], ["C", 0.5, 1.0, 0.1675], ["C", 0.6667, 0.3333, 0.1675], ["C", 0.8333, 0.6667, 0.1675], ["C", 0.8333, 0.1667, 0.1675], ["Si", 1.0, 0.5, 0.2063], ["Si", 0.1667, 0.8333, 0.2063], ["Si", 0.0, 0.0, 0.2063], ["Si", 0.1667, 0.3333, 0.2063], ["Si", 0.3333, 0.6667, 0.2063], ["Si", 0.3333, 0.1667, 0.2063], ["Si", 0.5, 0.5, 0.2063], ["Si", 0.6667, 0.8333, 0.2063], ["Si", 0.5, 1.0, 0.2063], ["Si", 0.6667, 0.3333, 0.2063], ["Si", 0.8333, 0.6667, 0.2063], ["Si", 0.8333, 0.1667, 0.2063], ["C", 0.1667, 0.6667, 0.2192], ["C", 0.3333, 0.0, 0.2192], ["C", 0.1667, 0.1667, 0.2192], ["C", 0.3333, 0.5, 0.2192], ["C", 0.5, 0.8333, 0.2192], ["C", 0.5, 0.3333, 0.2192], ["C", 0.6667, 0.6667, 0.2192], ["C", 0.8333, 0.0, 0.2192], ["C", 0.6667, 0.1667, 0.2192], ["C", 0.8333, 0.5, 0.2192], ["C", 0.0, 0.8333, 0.2192], ["C", 0.0, 0.3333, 0.2192], ["H", 0.1667, 0.6667, 0.2411], ["H", 0.3333, 0.0, 0.2411], ["H", 0.1667, 0.1667, 0.2411], ["H", 0.3333, 0.5, 0.2411], ["H", 0.5, 0.8333, 0.2411], ["H", 0.5, 0.3333, 0.2411], ["H", 0.6667, 0.6667, 0.2411], ["H", 0.8333, 0.0, 0.2411], ["H", 0.6667, 0.1667, 0.2411], ["H", 0.8333, 0.5, 0.2411], ["H", 0.0, 0.8333, 0.2411], ["H", 0.0, 0.3333, 0.2411], ["La", 0.0046, 0.4008, 0.864], ["Sr", 0.2197, 0.053, 0.626], ["O", 0.2591, 0.1905, 0.8956], ["O", 0.0395, 0.8677, 0.659], ["O", 0.6633, 0.824, 0.5963], ["Sr", 0.6818, 0.1854, 0.6944], ["O", 0.3671, 0.6271, 0.6547], ["O", 0.1508, 0.2796, 0.847], ["O", 0.1419, 0.2208, 0.6587], ["Sr", 0.8123, 0.4392, 0.9341], ["La", 0.9735, 0.1712, 0.9358], ["La", 0.3238, 0.3649, 0.8083], ["O", 0.9583, 0.3464, 0.9096], ["O", 0.4405, 0.5259, 0.7101], ["O", 0.7341, 0.2663, 0.8596], ["La", 0.4311, 0.5188, 0.6183], ["O", 0.1979, 0.7525, 0.802], ["La", 0.9966, 0.2594, 0.6284], ["O", 0.4133, 0.6036, 0.8293], ["O", 0.2681, 0.0217, 0.8449], ["O", 0.8371, 0.6783, 0.9073], ["O", 0.3507, 0.6618, 0.5953], ["O", 0.8345, 0.6686, 0.9649], ["La", 0.7895, 0.446, 0.6283], ["O", 0.033, 0.4532, 0.6555], ["La", 0.083, 0.0528, 0.8638], ["O", 0.7715, 0.8635, 0.716], ["O", 0.5131, 0.9217, 0.6964], ["O", 0.7234, 0.2234, 0.6473], ["O", 0.5037, 0.3838, 0.8451], ["O", 0.6308, 0.296, 0.9662], ["La", 0.7378, 0.1889, 0.8109], ["O", 0.997, 0.0036, 0.9655], ["La", 0.8754, 0.4477, 0.7437], ["O", 0.154, 0.3814, 0.7834], ["La", 0.3707, 0.4745, 0.8718], ["O", 0.8785, 0.4173, 0.7917], ["O", 0.1392, 0.2396, 0.7184], ["O", 0.3632, 0.8754, 0.7479], ["Sr", 0.6939, 0.0441, 0.8835], ["Sr", 0.2763, 0.6348, 0.7683], ["La", 0.8518, 0.8159, 0.6263], ["O", 0.3629, 0.7145, 0.9664], ["O", 0.8078, 0.1617, 0.9664], ["Sr", 0.3233, 0.0033, 0.7863], ["O", 0.5843, 0.945, 0.8413], ["La", 0.659, 0.6912, 0.9356], ["O", 0.1832, 0.337, 0.9638], ["La", 0.6451, 0.7986, 0.815], ["O", 0.1603, 0.8409, 0.5972], ["O", 0.5172, 0.5081, 0.9672], ["O", 0.571, 0.1039, 0.7808], ["O", 0.0072, 0.0156, 0.5966], ["La", 0.4605, 0.9805, 0.9537], ["La", 0.0135, 0.0192, 0.6894], ["La", 0.4743, 0.1857, 0.8706], ["O", 0.6458, 0.3665, 0.722], ["O", 0.4775, 0.9946, 0.5946], ["O", 0.1816, 0.3543, 0.596], ["O", 0.8036, 0.0308, 0.7884], ["Sr", 0.3042, 0.7764, 0.8462], ["La", 0.3832, 0.276, 0.7253], ["O", 0.8331, 0.2022, 0.7348], ["O", 0.2579, 0.0479, 0.7068], ["O", 0.9037, 0.0204, 0.8972], ["O", 0.8223, 0.642, 0.5946], ["La", 0.9566, 0.657, 0.8053], ["O", 0.3012, 0.2166, 0.7712], ["La", 0.6276, 0.0002, 0.6257], ["La", 0.7583, 0.5558, 0.8669], ["O", 0.3353, 0.1334, 0.9674], ["O", 0.8121, 0.7423, 0.8346], ["La", 0.1959, 0.4484, 0.6898], ["O", 0.2262, 0.5752, 0.8801], ["Sr", 0.6739, 0.6406, 0.7409], ["O", 0.4368, 0.5487, 0.9158], ["O", 0.3558, 0.2231, 0.5945], ["La", 0.0152, 0.1843, 0.7594], ["La", 0.6206, 0.9608, 0.7489], ["O", 0.8829, 0.6521, 0.7605], ["O", 0.9858, 0.486, 0.5971], ["La", 0.4059, 0.3162, 0.9355], ["Sr", 0.1826, 0.6672, 0.6259], ["O", 0.5496, 0.7328, 0.7707], ["O", 0.9792, 0.5915, 0.8523], ["O", 0.6627, 0.8549, 0.9666], ["O", 0.1313, 0.5776, 0.7227], ["O", 0.7924, 0.9596, 0.6552], ["O", 0.0135, 0.5067, 0.965], ["La", 0.2685, 0.8397, 0.7075], ["Sr", 0.0327, 0.8501, 0.9358], ["O", 0.4876, 0.0175, 0.9107], ["O", 0.5889, 0.3791, 0.9038], ["O", 0.8123, 0.1492, 0.5949], ["O", 0.2012, 0.8452, 0.966], ["Sr", 0.2108, 0.5499, 0.9325], ["La", 0.5876, 0.7459, 0.6818], ["O", 0.6587, 0.3302, 0.5939], ["O", 0.6398, 0.604, 0.645]]}, "structure_after_r2scan": {"lattice_angstrom": [[9.228, 5.328, 0.0], [-9.228, 5.328, 0.0], [0.0, 0.0, 48.818]], "sites_fractional": [["Si", 0.9967, 0.4967, 0.5622], ["Si", 0.1636, 0.8324, 0.5639], ["Si", 0.0005, 0.0012, 0.563], ["Si", 0.1651, 0.3334, 0.5616], ["Si", 0.3382, 0.6697, 0.5621], ["Si", 0.333, 0.1759, 0.5627], ["Si", 0.5012, 0.4995, 0.5514], ["Si", 0.6662, 0.834, 0.563], ["Si", 0.4933, 0.0005, 0.5627], ["Si", 0.6649, 0.3318, 0.5608], ["Si", 0.8309, 0.6585, 0.5615], ["Si", 0.8265, 0.1639, 0.5627], ["C", 0.1674, 0.6661, 0.5501], ["C", 0.3288, 0.0028, 0.5499], ["C", 0.1647, 0.1675, 0.5488], ["C", 0.333, 0.5003, 0.548], ["C", 0.5011, 0.836, 0.5492], ["C", 0.5002, 0.3328, 0.547], ["C", 0.6678, 0.6684, 0.5484], ["C", 0.8325, 0.9995, 0.5497], ["C", 0.6625, 0.1643, 0.5487], ["C", 0.8325, 0.4968, 0.5478], ["C", 0.9969, 0.8313, 0.5498], ["C", 0.997, 0.3307, 0.5492], ["Si", 0.1669, 0.6673, 0.5108], ["Si", 0.3317, 0.0002, 0.5109], ["Si", 0.1653, 0.1657, 0.5103], ["Si", 0.3322, 0.4998, 0.5088], ["Si", 0.5004, 0.8348, 0.5104], ["Si", 0.4999, 0.3319, 0.5085], ["Si", 0.668, 0.6682, 0.5089], ["Si", 0.8331, 0.0003, 0.5107], ["Si", 0.6663, 0.1659, 0.5102], ["Si", 0.834, 0.4994, 0.5098], ["Si", 0.0001, 0.8331, 0.5107], ["Si", 0.9986, 0.3319, 0.5104], ["C", 0.1667, 0.5, 0.497], ["C", 0.3333, 0.8333, 0.497], ["C", 0.1667, 1.0, 0.497], ["C", 0.3333, 0.3333, 0.497], ["C", 0.5, 0.6667, 0.497], ["C", 0.5, 0.1667, 0.497], ["C", 0.6667, 0.5, 0.497], ["C", 0.8333, 0.8333, 0.497], ["C", 0.6667, 1.0, 0.497], ["C", 0.8333, 0.3333, 0.497], ["C", 0.0, 0.6667, 0.497], ["C", 0.0, 0.1667, 0.497], ["Si", 0.1667, 0.5, 0.4582], ["Si", 0.3333, 0.8333, 0.4582], ["Si", 0.1667, 1.0, 0.4582], ["Si", 0.3333, 0.3333, 0.4582], ["Si", 0.5, 0.6667, 0.4582], ["Si", 0.5, 0.1667, 0.4582], ["Si", 0.6667, 0.5, 0.4582], ["Si", 0.8333, 0.8333, 0.4582], ["Si", 0.6667, 1.0, 0.4582], ["Si", 0.8333, 0.3333, 0.4582], ["Si", 0.0, 0.6667, 0.4582], ["Si", 0.0, 0.1667, 0.4582], ["C", 0.1667, 0.6667, 0.4453], ["C", 0.3333, 0.0, 0.4453], ["C", 0.1667, 0.1667, 0.4453], ["C", 0.3333, 0.5, 0.4453], ["C", 0.5, 0.8333, 0.4453], ["C", 0.5, 0.3333, 0.4453], ["C", 0.6667, 0.6667, 0.4453], ["C", 0.8333, 0.0, 0.4453], ["C", 0.6667, 0.1667, 0.4453], ["C", 0.8333, 0.5, 0.4453], ["C", 0.0, 0.8333, 0.4453], ["C", 0.0, 0.3333, 0.4453], ["Si", 0.1667, 0.6667, 0.4066], ["Si", 0.3333, 0.0, 0.4066], ["Si", 0.1667, 0.1667, 0.4066], ["Si", 0.3333, 0.5, 0.4066], ["Si", 0.5, 0.8333, 0.4066], ["Si", 0.5, 0.3333, 0.4066], ["Si", 0.6667, 0.6667, 0.4066], ["Si", 0.8333, 0.0, 0.4066], ["Si", 0.6667, 0.1667, 0.4066], ["Si", 0.8333, 0.5, 0.4066], ["Si", 0.0, 0.8333, 0.4066], ["Si", 0.0, 0.3333, 0.4066], ["C", 1.0, 0.5, 0.3938], ["C", 0.1667, 0.8333, 0.3938], ["C", 0.0, 0.0, 0.3938], ["C", 0.1667, 0.3333, 0.3938], ["C", 0.3333, 0.6667, 0.3938], ["C", 0.3333, 0.1667, 0.3938], ["C", 0.5, 0.5, 0.3938], ["C", 0.6667, 0.8333, 0.3938], ["C", 0.5, 1.0, 0.3938], ["C", 0.6667, 0.3333, 0.3938], ["C", 0.8333, 0.6667, 0.3938], ["C", 0.8333, 0.1667, 0.3938], ["Si", 1.0, 0.5, 0.3551], ["Si", 0.1667, 0.8333, 0.3551], ["Si", 0.0, 0.0, 0.3551], ["Si", 0.1667, 0.3333, 0.3551], ["Si", 0.3333, 0.6667, 0.3551], ["Si", 0.3333, 0.1667, 0.3551], ["Si", 0.5, 0.5, 0.3551], ["Si", 0.6667, 0.8333, 0.3551], ["Si", 0.5, 1.0, 0.3551], ["Si", 0.6667, 0.3333, 0.3551], ["Si", 0.8333, 0.6667, 0.3551], ["Si", 0.8333, 0.1667, 0.3551], ["C", 0.1667, 0.6667, 0.3421], ["C", 0.3333, 0.0, 0.3421], ["C", 0.1667, 0.1667, 0.3421], ["C", 0.3333, 0.5, 0.3421], ["C", 0.5, 0.8333, 0.3421], ["C", 0.5, 0.3333, 0.3421], ["C", 0.6667, 0.6667, 0.3421], ["C", 0.8333, 0.0, 0.3421], ["C", 0.6667, 0.1667, 0.3421], ["C", 0.8333, 0.5, 0.3421], ["C", 0.0, 0.8333, 0.3421], ["C", 0.0, 0.3333, 0.3421], ["H", 0.1667, 0.6667, 0.3202], ["H", 0.3333, 0.0, 0.3202], ["H", 0.1667, 0.1667, 0.3202], ["H", 0.3333, 0.5, 0.3202], ["H", 0.5, 0.8333, 0.3202], ["H", 0.5, 0.3333, 0.3202], ["H", 0.6667, 0.6667, 0.3202], ["H", 0.8333, 0.0, 0.3202], ["H", 0.6667, 0.1667, 0.3202], ["H", 0.8333, 0.5, 0.3202], ["H", 0.0, 0.8333, 0.3202], ["H", 0.0, 0.3333, 0.3202], ["Si", 0.0029, 0.5004, 0.9972], ["Si", 0.1711, 0.8306, 0.9993], ["Si", 0.0012, 0.9977, 0.9988], ["Si", 0.1709, 0.3341, 0.998], ["Si", 0.3366, 0.6723, 0.9994], ["Si", 0.3332, 0.1625, 0.0002], ["Si", 0.5041, 0.5048, 0.9997], ["Si", 0.6709, 0.8401, 0.999], ["Si", 0.5034, 0.0018, 0.0126], ["Si", 0.6586, 0.3288, 0.9986], ["Si", 0.8339, 0.6658, 0.9985], ["Si", 0.8346, 0.1679, 0.9989], ["C", 0.1674, 0.6651, 0.0125], ["C", 0.3337, 0.9983, 0.0145], ["C", 0.1676, 0.1659, 0.012], ["C", 0.3354, 0.5031, 0.0117], ["C", 0.5032, 0.8341, 0.0142], ["C", 0.4977, 0.3336, 0.0128], ["C", 0.67, 0.6714, 0.0123], ["C", 0.8366, 0.0027, 0.0124], ["C", 0.67, 0.1698, 0.0137], ["C", 0.8318, 0.4965, 0.0109], ["C", 0.0033, 0.8321, 0.0118], ["C", 0.0029, 0.334, 0.0114], ["Si", 0.1655, 0.6651, 0.051], ["Si", 0.3313, 0.9993, 0.0531], ["Si", 0.1666, 0.1672, 0.0509], ["Si", 0.3326, 0.4999, 0.0508], ["Si", 0.5004, 0.8315, 0.053], ["Si", 0.4995, 0.3342, 0.0512], ["Si", 0.668, 0.6679, 0.051], ["Si", 0.8348, 0.0005, 0.051], ["Si", 0.6692, 0.1691, 0.0528], ["Si", 0.8329, 0.4996, 0.0503], ["Si", 0.0001, 0.8323, 0.0508], ["Si", 0.0012, 0.3335, 0.0505], ["C", 0.1667, 0.5, 0.0644], ["C", 0.3333, 0.8333, 0.0644], ["C", 0.1667, 1.0, 0.0644], ["C", 0.3333, 0.3333, 0.0644], ["C", 0.5, 0.6667, 0.0644], ["C", 0.5, 0.1667, 0.0644], ["C", 0.6667, 0.5, 0.0644], ["C", 0.8333, 0.8333, 0.0644], ["C", 0.6667, 1.0, 0.0644], ["C", 0.8333, 0.3333, 0.0644], ["C", 0.0, 0.6667, 0.0644], ["C", 0.0, 0.1667, 0.0644], ["Si", 0.1667, 0.5, 0.1032], ["Si", 0.3333, 0.8333, 0.1032], ["Si", 0.1667, 1.0, 0.1032], ["Si", 0.3333, 0.3333, 0.1032], ["Si", 0.5, 0.6667, 0.1032], ["Si", 0.5, 0.1667, 0.1032], ["Si", 0.6667, 0.5, 0.1032], ["Si", 0.8333, 0.8333, 0.1032], ["Si", 0.6667, 1.0, 0.1032], ["Si", 0.8333, 0.3333, 0.1032], ["Si", 0.0, 0.6667, 0.1032], ["Si", 0.0, 0.1667, 0.1032], ["C", 0.1667, 0.6667, 0.1161], ["C", 0.3333, 0.0, 0.1161], ["C", 0.1667, 0.1667, 0.1161], ["C", 0.3333, 0.5, 0.1161], ["C", 0.5, 0.8333, 0.1161], ["C", 0.5, 0.3333, 0.1161], ["C", 0.6667, 0.6667, 0.1161], ["C", 0.8333, 0.0, 0.1161], ["C", 0.6667, 0.1667, 0.1161], ["C", 0.8333, 0.5, 0.1161], ["C", 0.0, 0.8333, 0.1161], ["C", 0.0, 0.3333, 0.1161], ["Si", 0.1667, 0.6667, 0.1547], ["Si", 0.3333, 0.0, 0.1547], ["Si", 0.1667, 0.1667, 0.1547], ["Si", 0.3333, 0.5, 0.1547], ["Si", 0.5, 0.8333, 0.1547], ["Si", 0.5, 0.3333, 0.1547], ["Si", 0.6667, 0.6667, 0.1547], ["Si", 0.8333, 0.0, 0.1547], ["Si", 0.6667, 0.1667, 0.1547], ["Si", 0.8333, 0.5, 0.1547], ["Si", 0.0, 0.8333, 0.1547], ["Si", 0.0, 0.3333, 0.1547], ["C", 1.0, 0.5, 0.1675], ["C", 0.1667, 0.8333, 0.1675], ["C", 0.0, 0.0, 0.1675], ["C", 0.1667, 0.3333, 0.1675], ["C", 0.3333, 0.6667, 0.1675], ["C", 0.3333, 0.1667, 0.1675], ["C", 0.5, 0.5, 0.1675], ["C", 0.6667, 0.8333, 0.1675], ["C", 0.5, 1.0, 0.1675], ["C", 0.6667, 0.3333, 0.1675], ["C", 0.8333, 0.6667, 0.1675], ["C", 0.8333, 0.1667, 0.1675], ["Si", 1.0, 0.5, 0.2063], ["Si", 0.1667, 0.8333, 0.2063], ["Si", 0.0, 0.0, 0.2063], ["Si", 0.1667, 0.3333, 0.2063], ["Si", 0.3333, 0.6667, 0.2063], ["Si", 0.3333, 0.1667, 0.2063], ["Si", 0.5, 0.5, 0.2063], ["Si", 0.6667, 0.8333, 0.2063], ["Si", 0.5, 1.0, 0.2063], ["Si", 0.6667, 0.3333, 0.2063], ["Si", 0.8333, 0.6667, 0.2063], ["Si", 0.8333, 0.1667, 0.2063], ["C", 0.1667, 0.6667, 0.2192], ["C", 0.3333, 0.0, 0.2192], ["C", 0.1667, 0.1667, 0.2192], ["C", 0.3333, 0.5, 0.2192], ["C", 0.5, 0.8333, 0.2192], ["C", 0.5, 0.3333, 0.2192], ["C", 0.6667, 0.6667, 0.2192], ["C", 0.8333, 0.0, 0.2192], ["C", 0.6667, 0.1667, 0.2192], ["C", 0.8333, 0.5, 0.2192], ["C", 0.0, 0.8333, 0.2192], ["C", 0.0, 0.3333, 0.2192], ["H", 0.1667, 0.6667, 0.2411], ["H", 0.3333, 0.0, 0.2411], ["H", 0.1667, 0.1667, 0.2411], ["H", 0.3333, 0.5, 0.2411], ["H", 0.5, 0.8333, 0.2411], ["H", 0.5, 0.3333, 0.2411], ["H", 0.6667, 0.6667, 0.2411], ["H", 0.8333, 0.0, 0.2411], ["H", 0.6667, 0.1667, 0.2411], ["H", 0.8333, 0.5, 0.2411], ["H", 0.0, 0.8333, 0.2411], ["H", 0.0, 0.3333, 0.2411], ["La", 0.9832, 0.3706, 0.8613], ["Sr", 0.2566, 0.0355, 0.6266], ["O", 0.1999, 0.2021, 0.9028], ["O", 0.0633, 0.8445, 0.6615], ["O", 0.6687, 0.8214, 0.5964], ["Sr", 0.6125, 0.1376, 0.6963], ["O", 0.3313, 0.5576, 0.6521], ["O", 0.1119, 0.2428, 0.8443], ["O", 0.1519, 0.183, 0.6597], ["Sr", 0.8059, 0.4023, 0.9333], ["La", 0.9766, 0.1504, 0.9352], ["La", 0.2934, 0.3428, 0.8082], ["O", 0.8976, 0.2657, 0.9038], ["O", 0.4029, 0.5019, 0.7108], ["O", 0.7122, 0.2567, 0.8559], ["La", 0.4314, 0.5044, 0.6164], ["O", 0.1756, 0.7425, 0.7967], ["La", 0.0091, 0.2099, 0.6266], ["O", 0.3824, 0.575, 0.8312], ["O", 0.2217, 0.9586, 0.8623], ["O", 0.8294, 0.6292, 0.9074], ["O", 0.3565, 0.6595, 0.5951], ["O", 0.8323, 0.6672, 0.9652], ["La", 0.7942, 0.4034, 0.6282], ["O", 0.0034, 0.4029, 0.6519], ["La", 0.0648, 0.0354, 0.8692], ["O", 0.7235, 0.828, 0.7152], ["O", 0.4667, 0.8872, 0.676], ["O", 0.658, 0.1906, 0.6501], ["O", 0.4356, 0.3169, 0.8451], ["O", 0.6266, 0.2941, 0.9661], ["La", 0.6961, 0.1585, 0.8091], ["O", 0.9968, 0.9902, 0.9655], ["La", 0.8469, 0.4204, 0.7409], ["O", 0.1313, 0.3709, 0.7806], ["La", 0.3447, 0.4432, 0.8733], ["O", 0.8363, 0.3882, 0.7881], ["O", 0.104, 0.205, 0.7174], ["O", 0.3728, 0.8433, 0.7358], ["Sr", 0.693, 0.0265, 0.8849], ["Sr", 0.2584, 0.6148, 0.7627], ["La", 0.8577, 0.8018, 0.6264], ["O", 0.3616, 0.7104, 0.9669], ["O", 0.8172, 0.1692, 0.9659], ["Sr", 0.2843, 0.9619, 0.7686], ["O", 0.5628, 0.9324, 0.8424], ["La", 0.6754, 0.7019, 0.9339], ["O", 0.1803, 0.3331, 0.9641], ["La", 0.6102, 0.7697, 0.8168], ["O", 0.1573, 0.8276, 0.5973], ["O", 0.5147, 0.512, 0.9665], ["O", 0.5253, 0.0492, 0.7797], ["O", 0.0081, 0.0087, 0.5968], ["La", 0.4637, 0.9721, 0.9537], ["La", 0.005, 0.9924, 0.6888], ["La", 0.4615, 0.1454, 0.8707], ["O", 0.6086, 0.3436, 0.723], ["O", 0.4792, 0.9941, 0.5959], ["O", 0.1821, 0.3547, 0.5947], ["O", 0.779, 0.0056, 0.789], ["Sr", 0.259, 0.7455, 0.8454], ["La", 0.3511, 0.2581, 0.7257], ["O", 0.8, 0.1734, 0.7339], ["O", 0.2394, 0.0132, 0.7136], ["O", 0.8678, 0.949, 0.9035], ["O", 0.8103, 0.6344, 0.5944], ["La", 0.9285, 0.6296, 0.8023], ["O", 0.2554, 0.1859, 0.7704], ["La", 0.6154, 0.9784, 0.6289], ["La", 0.7415, 0.5187, 0.8667], ["O", 0.3333, 0.1327, 0.9675], ["O", 0.7596, 0.6794, 0.8318], ["La", 0.1583, 0.4095, 0.6884], ["O", 0.1915, 0.5378, 0.8823], ["Sr", 0.6468, 0.609, 0.741], ["O", 0.456, 0.5559, 0.9129], ["O", 0.3468, 0.2185, 0.5948], ["La", 0.9935, 0.1652, 0.7603], ["La", 0.6146, 0.9286, 0.7497], ["O", 0.8676, 0.6337, 0.7568], ["O", 0.9856, 0.487, 0.5954], ["La", 0.408, 0.3164, 0.9369], ["Sr", 0.1757, 0.6397, 0.6252], ["O", 0.5253, 0.6956, 0.7721], ["O", 0.9653, 0.5666, 0.8481], ["O", 0.6601, 0.8554, 0.9661], ["O", 0.1021, 0.5551, 0.7173], ["O", 0.8282, 0.9763, 0.6518], ["O", 0.0137, 0.5064, 0.964], ["La", 0.2336, 0.805, 0.6984], ["Sr", 0.0287, 0.8244, 0.9354], ["O", 0.4865, 0.9925, 0.9109], ["O", 0.5613, 0.3321, 0.9021], ["O", 0.8127, 0.1573, 0.5964], ["O", 0.2033, 0.8444, 0.9664], ["Sr", 0.2198, 0.5433, 0.934], ["La", 0.5446, 0.7049, 0.6813], ["O", 0.6483, 0.3288, 0.5935], ["O", 0.6302, 0.6181, 0.6459]]}, "definitions": "The barrier for holes is the channel's valence edge less the insulator's, and that for electrons is the insulator's conduction edge less the channel's. By our own rule, the glass's valence edge passes over one filled level for every 20 anions, which in oxides usually puts it 0.2 to 0.7 eV under the highest, and with nitrogen can put it further. Its conduction edge passes over up to as many empty levels that are spread over fewer than ten atoms.", "run_times": ["r²SCAN and HSE06 on the channel's crystal (8 atoms): 8 s on 16 vCPUs (Intel Xeon).", "melt, quench and vibrations of the glass with PET-MAD, 6 runs (94 atoms): 1,243 to 1,308 s each on 4 vCPUs (AMD EPYC).", "r²SCAN relaxation of the glass in the DFT code, 6 runs (94 atoms): 327 to 1,416 s each on 16 vCPUs (Intel Xeon).", "levels of the glass in the DFT code, once with HSE06 and twice with dielectric-dependent PBE0, 6 runs (94 atoms): 475 to 871 s each on 16 vCPUs (Intel Xeon).", "melt and quench of the insulator on the channel with PET-MAD, 10 runs (267 atoms): 1,314 to 2,033 s each on 16 vCPUs (AMD EPYC).", "r²SCAN relaxation of the stack in the DFT code, 10 runs (363 atoms): 246 to 812 s each on 16 vCPUs (Intel Xeon)."]}